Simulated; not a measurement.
{"formula": "Ca3Si2O6(OH)2·2H2O", "space_group": "Cc", "property": "refractive index and optical absorption", "method": {"name": "r²SCAN by independent particles, moved to HSE06's gap, without excitons, local fields, phonons or spin–orbit coupling", "program": "dft", "known_error": "In our tests on 54 crystals with direct gaps over 1.2 eV, it missed the refractive index measured below the gap by 3% on average, while Abbe numbers were about a quarter too high, and absorption near the edge was often only half the measured."}, "notes": ["The onsets share the error of HSE06's gap. In our tests on 19 crystals other than halides to which it gave over 6 eV, HSE06 missed the measured gap, mostly an edge of absorption, by 0.65 eV on average, and was usually too narrow.", "The remaining notes are on the crystal's structure and ground state.", "The gap in r²SCAN is typically 20 to 30% too narrow, by our tests."], "values": {"refractive_index_at_long_wavelengths": 1.62, "electronic_permittivity": 2.61, "refractive_index_at_589_nm": 1.63, "refractive_index_at_589_nm_by_polarisation": {"at 26° from a": 1.62, "along b": 1.63, "at 11° from c": 1.64}, "birefringence_at_long_wavelengths": 0.015, "birefringence_at_589_nm": 0.015, "abbe_number": 70, "onset_of_direct_absorption_at_1_per_μm_eV": 7.29, "onset_above_band_gap_eV": 0.73, "onset_of_direct_absorption_at_10_per_μm_eV": 8.03, "direct_absorption_at_589_nm_per_μm": 0, "efficiency_of_an_ideal_solar_cell_0.5_μm_thick_by_direct_absorption_percent": 0.0}, "measured": ["Measured: refractive index 1.62 (afwillite, at 589 nm).", "Measured: refractive index 1.62 (afwillite, powder, mean index)."], "structure": {"cell": {"a": 16.213, "b": 5.627, "c": 11.609, "beta": 126.35}, "sites": [["Ca", "4a", 0, 0.2001, 0], ["Ca", "4a", 0.1189, 0.2193, 0.8214], ["Ca", "4a", 0.1836, 0.2877, 0.5786], ["H", "4a", 0.298, 0.3005, 0.1578], ["H", "4a", 0.3267, 0.367, 0.0539], ["H", "4a", 0.3234, 0.155, 0.5223], ["H", "4a", 0.3497, 0.0225, 0.7887], ["H", "4a", 0.4062, 0.2624, 0.9519], ["H", "4a", 0.4376, 0.1127, 0.0851], ["Si", "4a", 0.2223, 0.2315, 0.2889], ["Si", "4a", 0.4739, 0.1971, 0.7893], ["O", "4a", 0.0346, 0.0599, 0.3691], ["O", "4a", 0.044, 0.477, 0.8939], ["O", "4a", 0.15, 0.0153, 0.1835], ["O", "4a", 0.1625, 0.4804, 0.2271], ["O", "4a", 0.246, 0.1554, 0.4455], ["O", "4a", 0.2678, 0.3592, 0.0575], ["O", "4a", 0.3309, 0.2317, 0.3107], ["O", "4a", 0.3644, 0.1944, 0.7764], ["O", "4a", 0.4367, 0.718, 0.5543], ["O", "4a", 0.4415, 0.1584, 0.6293]], "relaxed_in": "r²SCAN", "starting_structure": "a measured one from the Crystallography Open Database"}, "ground_state": {"method": "r²SCAN", "program": "dft", "energy_above_hull_meV_per_atom": 0, "magnetic_order": "none"}, "notes_on_the_results": {"notes": ["Every transition is moved up by 1.11 eV, which makes the least direct gap 6.63 eV, as in HSE06. The band gap in HSE06 is 6.56 eV, and without phonons nothing is absorbed between the two.", "The transition across r²SCAN's least direct gap, at Γ, is weak: its Kane energy 2|p|²/m is 0.15 eV, as a mean over polarisations. That is summed over the 2 transitions within about 0.03 eV of the lowest. The first transition at that point whose mean Kane energy is 1 eV or more lies 1.06 eV higher.", "Direct absorption that is under 1 per μm, but can still matter in a thick piece, begins at the least direct gap of 6.63 eV.", "Some polarisation reaches 1 per μm at 7.07 eV, and at 7.53 eV all of them do, a spread of 0.46 eV. The first polarisation lies nearly perpendicular to the bc plane and the last at 14° from c, 79° apart.", "Up to 14 eV, the mean ε₂, smoothed by 0.1 eV, has peaks of 3.3 at 10.0 eV and 3.0 at 11.5 eV."]}, "run_times": {"this_property": ["HSE06 single point with band energies (42 atoms, 24 k-points, bands at 3 k-points): 46 s on 16 vCPUs (AMD EPYC).", "r²SCAN single point with independent-particle optics (42 atoms, 45 k-points, 243 bands, k·p interpolation between the k-points): 52 s on 16 vCPUs (AMD EPYC).", "r²SCAN single point with independent-particle optics (42 atoms, 45 k-points, 1 k-point for the optics, 104 empty bands): 24 s on 16 vCPUs (AMD EPYC).", "Together these used 33 vCPU-minutes."]}}